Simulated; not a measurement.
{"formula": "Zn2InGa9", "space_group": "I4_1/amd", "property": "relaxed structure and formation energy", "method": {"name": "r²SCAN", "program": "dft", "known_error": "On alloys and other crystals with few anions or none in our tests, it missed measured formation enthalpies by 0.05 eV per atom and volumes by 1.5% on average. Its competing phases and elements may have used any of our builds. Put on one zero, their energies agreed within 0.13 meV per atom in nine of ten, but about one magnetic run in fifty ended in another state."}, "notes": ["The hull is built from a list of measured and predicted phases of these elements, in the same method. Most of those were relaxed by a learned potential and then loosely by DFT, which in a few left the potential's cell as it was.", "The states at the Fermi level are averaged over about 0.1 eV.", "A label such as Ga1 counts that element's sites, in the structure's order.", "The formation energy is relative to hcp Zn, tetragonal In and α-Ga.", "Our list of phases has no other structure of this formula, so none was compared."], "structure": {"origin_choice": 2, "cell": {"a": 10.459, "c": 8.202}, "sites": [["Zn", "8c", 0, 0, 0], ["In", "4b", 0, 0.25, 0.375], ["Ga", "4a", 0, 0.75, 0.125], ["Ga", "32i", 0.123, 0.0526, 0.6576]], "relaxed_in": "r²SCAN", "before_relaxation": {"source": "a calculated one from the Alexandria database", "space_group": "I4_1/amd", "origin_choice": 2, "cell": {"a": 11.17, "c": 7.464}, "sites": [["Zn", "8c", 0, 0, 0], ["In", "4b", 0, 0.25, 0.375], ["Ga", "4a", 0, 0.75, 0.125], ["Ga", "32i", 0.1212, 0.0543, 0.6655]]}}, "values": {"formation_energy_eV_per_atom": 0.108, "energy_above_hull_meV_per_atom": 109, "cohesive_energy_eV_per_atom": 2.47, "band_gap_eV": 0.0, "states_at_fermi_level_per_eV_per_atom": 0.32, "unenhanced_sommerfeld_coefficient_mJ_per_K2_per_mol_of_atoms": 0.75, "density_g_per_cm3": 6.46, "volume_Å3_per_atom": 18.69, "magnetic_order": "none", "dimensions_of_bonding": 3, "is_polar": false, "nearest_neighbours_Å": {"Zn–Ga": 2.57, "In–Ga": 3.36}, "neighbours": {"Zn": "10 Ga (4 at 2.57, 2 at 2.81 and 4 at 3.14 Å)", "In": "16 Ga (8 at 3.36 and 8 at 3.43 Å)", "Ga1": "4 Zn at 2.81 Å and 8 Ga at 3.02 Å", "Ga2": "2 Zn at 2.57 and 3.14 Å, 7 Ga at 2.57 to 3.06 Å and 2 In at 3.36 and 3.43 Å"}, "lowest_mixture_of_other_formulas": [{"formula": "Ga", "share_of_atoms": 0.75}, {"formula": "ZnIn2", "space_group": "Fm-3m", "share_of_atoms": 0.125, "formation_energy_eV_per_atom": -0.011, "structure_is_from": "Alexandria"}, {"formula": "Zn", "share_of_atoms": 0.125}], "energy_above_that_mixture_meV_per_atom": 109}, "notes_on_the_results": {"notes": ["DFT reaches this structure both by itself and after a learned potential has taken the relaxation's first steps. No distortion of lower symmetry was looked for, except any that an order of spins or orbitals brings, so the crystal may be unstable against one.", "No moments survive from a start with parallel spins."]}, "run_times": {"relaxation_and_ground_state": ["The learned potential PET-MAD, first guess at the structure, which DFT may not use (24 atoms): 10 s on 4 vCPUs (AMD EPYC).", "r²SCAN single point, 3 runs (24 atoms): from 26 s (96 k-points, light settings) to 35 s (3×3×3 k-mesh, spin-polarised) on 4 vCPUs (Intel Xeon), summing to 95 s.", "r²SCAN single point (24 atoms, 96 k-points, spin-polarised, light settings): 16 s on 16 vCPUs (Intel Xeon).", "r²SCAN relaxation, 6 runs (24 atoms): from 9 s (32 k-points, 5 steps) to 38 s (96 k-points, 11 steps) on 16 vCPUs, summing to 2.3 min.", "r²SCAN single point with band energies (24 atoms, 96 k-points, bands at 59 k-points): 27 s on 16 vCPUs (Intel Xeon).", "Together these used 55 vCPU-minutes."]}}